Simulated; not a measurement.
{"step": "H2* + F* → HF* + H*", "covered_by": "F*, 8 in the cell, or 7.8 a nm²", "face": "Ir(111)", "about": "Part of a network of reactions for the thermal atomic layer deposition of Ir on itself. The slab was cut from the crystal at rev-vdW-DF2's lattice (a = 3.859 Å), and is 11.1 Å thick, with its lowest 67% of atoms held. In rev-vdW-DF2's tests of this slab with Cl, CO and an adatom, a finer k-mesh than the energies' moved an energy of adsorption by up to 0.02 eV (1.0%), a wider cell (where the site was the same) by 0.05 eV (2.3%), and more held layers by 0.06 eV (2.9%), where the percentages are of those energies' mean size.", "method": "Plane-wave PAW DFT in our DFT code. rev-vdW-DF2 made the structures and vibrations, from starts that learned potentials proposed, and r²SCAN+rVV10, optB88-vdW and RPBE are single points on those structures. optB88-vdW is close kin to rev-vdW-DF2, so their agreement shows little. RPBE has no dispersion, so it binds large fragments too weakly, to the slab and to each other. A star marks what is adsorbed. Energies are electronic, with no zero-point energy unless they say so. PET-MAD ran with D3 dispersion. The slab is Ir96, with its lowest 64 atoms held, in a cell of 1.03 nm² by 27.5 Å, with a dipole correction. Its k-mesh is 2×2 shifted for structures and 3×3 shifted for energies, which are extrapolated from a Gaussian smearing of 0.2 eV. Each energy had a search for lower electronic states. rev-vdW-DF2's also tested for a magnet, and the other methods have spin only where it found one. In a bond or a structure the slab's atoms are marked (s) and the layer's (l), and z is from the slab's highest atom under the layer alone. Atoms count as bonded within 1.22 times the sum of their covalent radii plus 0.1 Å, and hollows of different stacking aren't told apart. Wavenumbers are with the slab held still, so by the reduced mass the stretch of a bond to one of its atoms is too low, by up to about half where that atom is much the lighter. The layer is held still too, so the stretch of a heavy atom's bond to one of its light atoms can be several times too low. The layer's copies are spectators, and whatever the equation names is added to them. Every structure has that same count, which stay whole on the slab but are arranged anew, and its energy is taken against the layer alone, as its own search arranged it, which needn't be the lowest way. What is added can squeeze the spectators into the rest of a small cell, which can cost more than on a wide face at this coverage. Only a metal atom that is added, bare or in a complex, may bond to spectators, and not if one of its ligands is their like. Any other bond to one counts as another species, and so as another step. Whether such a layer would form, or last at a process's temperature, isn't tested here. Each reactant and product is at its lowest found, in a cell of its own with the whole layer. But H2* was sought by landing the free molecule, so a lower form may lie behind a barrier. A path may pass through such a form, and the values still count from the given one.", "the_layer_alone_in_rev-vdW-DF2": {"copies_by_their_bonds": {"F to 1 Ir": 8}}, "search": "The learned potential PET-MAD began 18 scans and 40 guesses with the bonds half made, tried tops in 32 further arrangements of the spectators, and refined the lowest. DFT tried 3 of its lowest paths, and a lower one may exist. Moves between sites, of the spectators too, are taken to be faster than the step.", "known_errors": ["Against 15 barriers of small molecules on Ru, Rh, Ir and NiAl, derived from measurements (three are those of functionals that match molecular beams, one of them RPBE), the mean absolute error was 0.41 eV (46% of the mean size) in rev-vdW-DF2, 0.50 (55%) in r²SCAN+rVV10, 0.35 (39%) in optB88-vdW and 0.16 (18%) in RPBE. On average rev-vdW-DF2 put the 7 from the gas 0.56 eV (77%) too low, the 5 splittings on the surface 0.29 eV (31%) too low and the 3 recombinations 0.28 eV (22%) too high. In rev-vdW-DF2, 29 differences between them of over 0.2 eV (0.87 on average) were 58% off, and 86% had the right sign. So rev-vdW-DF2 missed our pass mark (0.2 eV and 25%, with differences under 50% off and 85% right in sign). RPBE met it. Trends between faces are barely tested. No measured case had a halogen, a precursor or a large ligand, or was on Mo or a silicide.", "That check is of clean faces. Among spectators only two values were checked, water's binding among O on Ru and CO's barrier to burning among O on Rh (with 0.44 of a layer, against the measured 0.5), and the mean absolute error was 0.18 eV (20% of the mean size) in rev-vdW-DF2, 0.33 (37%) in r²SCAN+rVV10, 0.18 (21%) in optB88-vdW and 0.27 (30%) in RPBE. These are too few for a pass.", "A lower arrangement may exist. A fragment that is no step's reactant has seldom had such a start.", "Of 161 random states and tops on covered faces, a search twice as long from another seed found one lower by over 0.1 eV for 29 (18%), by 1.12 eV at most, and only a higher one for 25. It found one for 1 of the 2 that had none.", "In 14 random cases with no spin in the narrower cells, VASP's r²SCAN+rVV10 gave the saddles' heights over their two ends within 0.008 eV of this program's on average (1.0% of their mean size), and 0.04 eV at worst."], "outcome": "The top is a saddle that was converged on DFT's forces, with a negative curvature along its mode. DFT relaxations from its two sides gave the structures before and after it. Those could stop at 0.05 eV/Å, so either may be a shelf and no true minimum.", "top_above_the_reactants_eV": {"covered": {"rev-vdW-DF2": 0.12, "r²SCAN+rVV10": 0.16, "optB88-vdW": 0.14, "RPBE": 0.16, "range": "0.04 eV, 28% of their mean size (0.04 eV without RPBE)"}, "clean": {"rev-vdW-DF2": 0.0, "r²SCAN+rVV10": -0.01, "optB88-vdW": 0.0, "RPBE": 0.02}}, "rise_of_the_top_from_the_clean_face_eV": {"rev-vdW-DF2": -0.43, "r²SCAN+rVV10": -0.6, "optB88-vdW": -0.31, "RPBE": -0.15, "range": "0.45 eV, 121% of their mean size (0.29 eV without RPBE)", "signs": "agree"}, "rates": {"about": "By transition-state theory, at kT/h over the highest in free energy of the top and the two sides, with no tunnelling, diffusion or count of equivalent paths. Where two fragments meet, a constant is per site, and is to be multiplied by both coverages. The adsorbate's atoms vibrate harmonically on a rigid slab, with imaginary modes and those under 50 cm⁻¹ raised to that, which understates the entropy of what is loosely bound. They leave out the layer's own vibrations and the entropy of its arrangements. The products apart have no energy here, so no rise to them is counted.", "°C": [200, 300, 400], "forward": {"rev-vdW-DF2_zero_point_change_to_the_top_eV": -0.06, "rev-vdW-DF2_prefactor_over_the_top_at_300_°C_per_s": "2.0e+12", "log10_rate_constant_per_s": {"rev-vdW-DF2": [11.7, 11.8, 11.9], "r²SCAN+rVV10": [11.2, 11.4, 11.5], "optB88-vdW": [11.4, 11.5, 11.7], "RPBE": [11.2, 11.4, 11.6], "range": [0.5, 0.4, 0.4], "range_without_RPBE": [0.5, 0.4, 0.4]}}}, "in_rev-vdW-DF2": {"apart": {"H2*": "H to 1 Ir (×2)", "F*": "F to 1 Ir", "H*": "H to 1 Ir"}, "along_the_path": {"before": {"eV_against_the_top_on_the_structures_mesh": -0.15, "parting_H1–H2_Å": 0.93, "forming_H1–F3_Å": 2.25, "bonded": "H to 1 Ir (×2); F to 1 Ir"}, "top": {"eV_against_the_top_on_the_structures_mesh": 0.0, "parting_H1–H2_Å": 1.04, "forming_H1–F3_Å": 1.4, "bonded": "H to 1 Ir (×2); F to 1 Ir"}, "after": {"eV_against_the_top_on_the_structures_mesh": -0.48, "parting_H1–H2_Å": 2.04, "forming_H1–F3_Å": 0.95, "bonded": "H to 1 Ir"}}, "at_the_top": {"bonds_to_the_slab_Å": {"H1–Ir(s)": [1.87], "H2–Ir(s)": [1.67], "F3–Ir(s)": [2.06]}, "bader_charge_e": -0.29, "bader_charges_e": {"H1": 0.33, "H2": -0.06, "F3": -0.57}, "work_function_eV": {"the_layer_alone": 7.64, "with_it": 7.64}, "wavenumbers_cm-1": "728i 120 256 467 476 761 844 1195 1973", "to_the_nearest_spectators_Å": ["H2–F(l) 2.60", "H2–F(l) 2.65", "F3–F(l) 2.96"], "structure_Å": "H1 0.00 0.00 1.67; H2 -0.49 0.92 1.71; F3 0.66 -1.19 1.99; Ir(s) -0.40 0.83 0.04; Ir(s) 0.89 -1.53 -0.02; F(l) -1.76 3.18 1.90; F(l) -3.13 0.79 1.90; F(l) 3.60 -1.49 1.90"}}, "notes": ["H2* is bound differently on the clean face (no bond to the slab), so the two faces' values are of unlike states.", "The clean face's top is no saddle.", "The two faces' tops are bound in unlike ways, so their difference includes a change of path."], "doubts": ["Some of these results are doubtful; see the notes after them."], "notes_on_the_results": {"doubts": ["In rev-vdW-DF2 1 of 4 starts of H2* didn't stay as they were. The lowest of those became 2 H*, 0.07 eV above the given state, which may be short-lived.", "The clean face's top has an imaginary mode, of 85i cm⁻¹, so a lower structure may lie near."]}, "run_times": ["a search for a fragment's layers with the learned potential PET-MAD (118 atoms): 2,085 s on 16 vCPUs (AMD EPYC).", "anneals by molecular dynamics, and relaxations with a learned potential, and not DFT (104 atoms): 139 s on one shared H100.", "relaxations with a learned potential, and not DFT (104 atoms): 1 s on one shared H100.", "rev-vdW-DF2 relaxation of a slab in our DFT code, 4 runs (104 atoms): 63 to 92 s each on 16 vCPUs (AMD EPYC).", "rev-vdW-DF2 single point on a slab in our DFT code, with a search for lower electronic states, 3 runs (104 to 107 atoms): 214 to 1,815 s each on 16 vCPUs (AMD EPYC, Intel Xeon).", "a search for a fragment's poses with the learned potential PET-MAD (98 atoms): 132 s on 16 vCPUs (AMD EPYC).", "a search for a step's saddles with the learned potential PET-MAD, 2 runs (99 to 107 atoms): 1,136 to 1,532 s each on 16 vCPUs (AMD EPYC, Intel Xeon).", "a search for a fragment's poses among spectators with the learned potential PET-MAD (106 atoms): 743 s on 16 vCPUs (Intel Xeon).", "rev-vdW-DF2 search for a saddle and its ends in our DFT code, with the learned potential PET-MAD choosing the steps (107 atoms): 1,590 s on 16 vCPUs (Intel Xeon).", "r²SCAN+rVV10 single point on a slab in our DFT code, with a search for lower electronic states, 2 runs (104 to 107 atoms): 203 to 543 s each on 16 vCPUs (AMD EPYC, Intel Xeon).", "optB88-vdW single point on a slab in our DFT code, with a search for lower electronic states, 2 runs (104 to 107 atoms): 76 to 80 s each on 16 vCPUs (AMD EPYC).", "RPBE single point on a slab in our DFT code, with a search for lower electronic states, 2 runs (104 to 107 atoms): 52 to 99 s each on 16 vCPUs (AMD EPYC, Intel Xeon).", "rev-vdW-DF2 force constants of an adsorbate by finite differences in our DFT code (107 atoms): 533 s on 16 vCPUs (AMD EPYC)."]}